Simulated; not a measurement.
{"formula": "SrScBi3", "space_group": "Pbcm", "property": "orbital make-up of the electronic states", "method": {"name": "r²SCAN+rVV10, with Löwdin's projections of the states", "program": "our DFT code", "known_error": "In our tests on 61 crystals, our DFT code and VASP agreed within 0.05 eV on a centre and 1 point on a share nine times in ten, but another choice of orbitals often changes a share by 10 to 60% of itself, and typically moves a centre by 0.1 eV, or by 0.3 for an early metal's d and 0.7 for a metal's p."}, "notes": ["Our DFT code projects the states on free atoms' orbitals, made orthogonal by Löwdin's method, and our own script averages over energy, so counts and shares are approximate.", "A shell's centre is the mean energy of the middle 80% of its filled states, over all its element's atoms, and its marks are the means around their 10% and 90% points. Its count includes its share of the bonds, so a formally empty shell has one too.", "Energies are from the Fermi level, and states are counted down to −17 eV. A shell may have gaps between its marks, so its centre is a mean and needn't be a level. Weight in a distant band can pull a mark far out, and the centre too.", "Densities of states are of both spins, and are converged to about 5%, except beside narrow peaks and in dips. Those at the Fermi level are averaged over about 0.1 eV, so beside a steep edge they take in its tail.", "The rest of the states lies in shells that aren't named, such as most elements' outer s, or in no orbital, as between the atoms. Most metals' empty p shells aren't projected on, so their neighbours' counts and shares take in part of that weight.", "The empty d shell of Sr is projected on for the shares, and not for the counts.", "The d shells of Sr and Sc are wide enough to take in part of the neighbours' states, so their weight in the filled states and at the Fermi level can be too high.", "These states are calculated without spin–orbit coupling, which would split Bi 6p."], "values": {"filled_shells": {"Sc 3d": {"electrons_per_atom": 1.8, "centre_eV": -1.62, "lower_mark_eV": null, "upper_mark_eV": -0.3}, "Bi 6s": {"electrons_per_atom": 1.8, "centre_eV": -10.65, "lower_mark_eV": -11.8, "upper_mark_eV": -8.1}, "Bi 6p": {"electrons_per_atom": 3.8, "centre_eV": -2.14, "lower_mark_eV": -4.2, "upper_mark_eV": -0.7}}, "states_at_the_fermi_level_per_eV_per_atom": 0.43, "mean_states_per_eV_per_atom_in_ranges_from_the_fermi_level": {"−1.5 to 0 eV": 0.72, "−0.3 to 0 eV": 0.43, "0 to 0.3 eV": 0.42, "0 to 1.5 eV": 0.47}, "shares_at_the_fermi_level_percent": {"Bi 6p": 53, "Sc 3d": 26, "Sr 4d": 14, "Bi 6s": 3, "the rest": 3}, "states_at_the_fermi_level_per_eV_per_atom_of_its_element": {"Sr 4d": 0.3, "Sc 3d": 0.56, "Bi 6s": 0.022, "Bi 6p": 0.38}}, "structure": {"cell": {"a": 14.513, "b": 6.338, "c": 6.85}, "sites": [["Sr", "4d", 0.1855, 0.0126, 0.25], ["Sc", "4c", 0.5921, 0.25, 0], ["Bi", "4c", 0.9936, 0.25, 0], ["Bi", "4d", 0.2771, 0.4982, 0.25], ["Bi", "4d", 0.4285, 0.1402, 0.25]], "relaxed_in": "r²SCAN+rVV10", "starting_structure": "a calculated one from the Alexandria database"}, "ground_state": {"method": "r²SCAN+rVV10", "program": "our DFT code", "energy_above_hull_meV_per_atom": 91, "magnetic_order": "none"}, "notes_on_the_results": {"notes": ["Part of Sc 3d lies far down, among the s bands, which pull its lower mark down to −6.0 eV, so that isn't given as a value.", "Within 1.5 eV of the Fermi level the density of states, per eV and atom and averaged over about 0.1 eV, is highest (1.05) at −1.30 eV. It stays above half of that from −2.33 to −0.43 eV, which reaches beyond those 1.5 eV. Within 1.5 eV of the Fermi level it is lowest (0.39) at +0.40 eV."]}, "run_times": {"this_property": ["Our DFT code, r²SCAN+rVV10 single point with density of states, 2 runs (20 atoms, 90 k-points, 550-point k-mesh for the density of states): 2.2 to 3.7 min each on 16 vCPUs (Intel Xeon).", "Of these, the runs added for the analysis of the shells (methods run: r²SCAN+rVV10) used 60 vCPU-minutes.", "Of these, the runs added for the analysis of the Fermi level (methods run: r²SCAN+rVV10) used 36 vCPU-minutes.", "A calculation may also rest on runs that weren't added for it."]}}